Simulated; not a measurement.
{"formula": "Ca5Sn2As", "space_group": "I4/mcm", "property": "relaxed structure and formation energy", "method": {"name": "r²SCAN", "program": "dft", "known_error": "On alloys and other crystals with few anions or none in our tests, it missed measured formation enthalpies by 0.05 eV per atom and volumes by 1.5% on average. Its competing phases and elements may have used any of our builds. Put on one zero, their energies agreed within 0.13 meV per atom in nine of ten, but about one magnetic run in fifty ended in another state."}, "notes": ["A learned potential took the relaxation's first steps, and DFT finished it. No distortion of lower symmetry was looked for, except any that an order of spins or orbitals brings, so the crystal may be unstable against one.", "The values with spin–orbit coupling rest on a further run, with no atom moved and the spins started along c. All the others leave it out.", "A label such as Ca1 counts that element's sites, in the structure's order.", "The formation energy is relative to fcc Ca, grey Sn and black As (not its usual form).", "Our list of phases has no other structure of this formula, so none was compared.", "Its gap is called direct or indirect in the zone of the magnetic cell, which is twice as large as the crystal's primitive cell and folds its bands.", "r²SCAN can choose the wrong magnetic order, or give one to a crystal that really has none."], "caution": "Some of these results are doubtful; see the notes after them.", "values": {"formation_energy_eV_per_atom": -0.866, "energy_above_hull_meV_per_atom": 88, "cohesive_energy_eV_per_atom": 3.34, "band_gap_eV": 0.45, "gap_is_direct": false, "least_direct_gap_eV": 0.56, "density_g_per_cm3": 3.58, "volume_Å3_per_atom": 29.76, "magnetic_order": "antiferromagnetic", "kind_of_order_is_decided_in_this_method": true, "net_moment_μB_per_formula_unit": 0.0, "formation_energy_with_spin_orbit_eV_per_atom": -0.867, "band_gap_with_spin_orbit_eV": 0.45, "dimensions_of_bonding": 3, "is_polar": false, "nearest_neighbours_Å": {"Sn–Sn": 2.88, "Ca–Sn": 3.16, "Ca–As": 3.34}, "neighbours": {"Ca1": "4 Sn at 3.16 Å, 2 As at 3.69 Å and 8 Ca at 3.70 Å", "Ca2": "3 Sn (1 at 3.18 and 2 at 3.26 Å), 2 As at 3.34 Å and 6 Ca at 3.50 to 4.05 Å", "Sn": "1 Sn at 2.88 Å and 8 Ca (2 at 3.16, 2 at 3.18 and 4 at 3.26 Å)", "As": "10 Ca (8 at 3.34 and 2 at 3.69 Å)"}, "lowest_mixture_of_other_formulas": [{"formula": "Ca2Sn", "space_group": "Pnma", "share_of_atoms": 0.562, "formation_energy_eV_per_atom": -0.766, "structure_is_from": "the Materials Project"}, {"formula": "Ca3As2", "space_group": "Pnma", "share_of_atoms": 0.312, "formation_energy_eV_per_atom": -1.376, "structure_is_from": "our own calculations"}, {"formula": "CaSn", "space_group": "Cmcm", "share_of_atoms": 0.125, "formation_energy_eV_per_atom": -0.75, "structure_is_from": "the Materials Project"}], "energy_above_that_mixture_meV_per_atom": 88}, "structure": {"cell": {"a": 8.028, "c": 14.777}, "sites": [["Ca", "4c", 0, 0, 0], ["Ca", "16l", 0.1701, 0.6701, 0.1486], ["Sn", "8h", 0.3731, 0.8731, 0], ["As", "4a", 0, 0, 0.25]], "relaxed_in": "r²SCAN", "before_relaxation": {"source": "a guess, made by putting other elements into a known structure and scaling its cell", "space_group": "I4/mcm", "cell": {"a": 8.002, "c": 14.761}, "sites": [["Ca", "4c", 0, 0, 0], ["Ca", "16l", 0.168, 0.668, 0.1458], ["Sn", "8h", 0.3722, 0.8722, 0], ["As", "4a", 0, 0, 0.25]]}}, "notes_on_the_results": {"notes": ["The hull is built from a list of measured and predicted phases of these elements, in the same method. Most of those were relaxed by a learned potential and then loosely by DFT, which in a few left the potential's cell as it was. Unlike the crystal, the competing phases and elements weren't searched for opposed orders of spins that no one atom holds, which could lower some of them.", "Each spin is spread over several atoms or lies between them. The spin density's absolute value adds up to 0.90 μB per formula unit, and the moments within atomic spheres, without their signs, to 0.23. The state that counts as parallel spins has a net moment of 0.94 μB per formula unit.", "In r²SCAN, a gap as narrow as this crystal's is often half the real one, or less."]}, "run_times": {"relaxation_and_ground_state": ["The learned potential PET-MAD, first guess at the structure, which DFT may not use (16 atoms): 14 s on 4 vCPUs (Intel Xeon).", "r²SCAN single point, 7 runs (16 atoms): from 13 s (75 k-points, light settings) to 56 s (75 k-points, spin-polarised, light settings) on 4 vCPUs (AMD EPYC), summing to 2.9 min.", "r²SCAN single point, 4 runs (16 atoms, spin-polarised): from 18 s to 28 s (both of those: 75 k-points, light settings) on 16 vCPUs (AMD EPYC), summing to 86 s.", "r²SCAN relaxation, 2 runs (16 atoms, 75 k-points, 5 steps): 11 s and 20 s (spin-polarised) on 16 vCPUs.", "r²SCAN single point, 16 runs (spin-polarised): from 16 s (16 atoms, 32 k-points, light settings) to 6.5 min (32 atoms, 100 k-points) on 4 vCPUs (Intel Xeon), summing to 31 min.", "r²SCAN single point, 2 runs (32 atoms, 108 k-points, spin-polarised): 59 s to 3.4 min each on 16 vCPUs (Intel Xeon).", "r²SCAN relaxation (32 atoms, 100 k-points, spin-polarised, 4 steps): 34 s on 16 vCPUs (AMD EPYC).", "r²SCAN single point with band energies (32 atoms, 100 k-points, bands at 25 k-points, spin-polarised): 44 s on 16 vCPUs (AMD EPYC).", "r²SCAN single point with band energies, 2 runs (32 atoms, spin-polarised): 2.4 min (18 k-points, bands at 9 k-points) and 6.3 min (100 k-points, bands at 14 k-points) on 4 vCPUs (Intel Xeon).", "r²SCAN+SOC single point with band energies (32 atoms, 18 k-points, bands at 9 k-points): 9.0 min on 16 vCPUs (Intel Xeon).", "Together these used 7.3 vCPU-hours."]}}